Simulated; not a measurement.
{"film": "amorphous In–Ga–Zn oxide (In:Ga:Zn = 3:2:1)", "defect": "an oxygen vacancy", "method": "Plane-wave PAW DFT in VASP 6.6.1, with the potentials In_d, Ga_d_GW, Zn, O and H, at 450 eV, in a periodic amorphous cell of about 72 metal atoms, made self-consistent at the one k-point (¼, ¼, ¼). Each run begins with a rough one in PBEsol, which in a charged cell gives a BRMIX warning, as it starts from neutral atoms. Every run is a single point at a structure that r²SCAN relaxed in our DFT code, in a cell that a learned potential had quenched. A defect's structure is a minimum from a search about one site. It needn't be the lowest there, nor its charge the stable one. The cell has one defect for about 100 O, and a uniform background cancels any charge. Its O are matched to the perfect film's by the least movement, which also names any vacant site, and a distance from the defect is from the nearest of that site and its H. r²SCAN and LAK are meta-GGAs, and HSE06 is a screened hybrid. A quadrupole coupling, as NMR sees it, is C_Q = eQV_zz/h, where V_zz is the largest principal value in size of the electric field gradient at the nucleus, with the atoms at rest and no spin. η is that tensor's asymmetry, from 0 to 1, and near 1 the sign of C_Q means little. Q is 2.85783 for ²H, −25.58 for ¹⁷O, 772 for ¹¹⁵In, 107 for ⁷¹Ga and 122 for ⁶⁷Zn, in mb (Pyykkö, Mol. Phys. 116, 1328, 2018), the last good to 8%. The cores are frozen, so their polarisation is left out. The atoms described are any H, any hydroxyl's O, the nearest metal to any H on metal and, where electrons are trapped, the nearby metal or pair of metals whose spheres gain most s electrons in r²SCAN. Beside an H, those must also match the metals that hold the electrons in our DFT code. If that leaves no O or no metal, the most changed one is added, which is that within 4 Å whose 1s level the defect moves most, up or down. In, Ga and Zn count as bonded to O within 2.65, 2.35 and 2.5 Å, and to H within 2.45, 2.2 and 2.25, and H to O within 1.3.", "film's_making": "The film is modelled by 8 cubic, periodic and stoichiometric cells of 174 atoms, with no surface and no hydrogen of their own. A learned potential cooled each from a melt, at 10 K/ps from 1,900 to 700 K, at no pressure. r²SCAN relaxed the cells to zero pressure, though a cube keeps a shear stress of about 1 GPa, and aged them: it put a vacancy (neutral, and +2) or a proton at each O, or a hydride beside each metal atom, relaxed, undid that and relaxed again, and kept any form that was over 0.04 eV lower with no O–O or metal–metal bond. A wider search can still find lower ones. A sputtered or ALD film isn't made so, and its structure may differ.", "known_errors": "Against PySCF's r²SCAN with all electrons in 11 small molecules, the gradients at In, Ga and Zn were on average 10 to 12% too small with the usual potentials, and 2 to 4% with semicore ones, which free the next s and p shells. With either they were about 4% too small at O, and 3% too large at H. In four cells of amorphous InGaZnO₄, semicore potentials raised In's by 10%, Ga's by 9% and Zn's by 4%. No value here is corrected for that. In five defects' cells with the usual potentials, a cutoff of 600 eV or four k-points moved an element's in r²SCAN by under 1% on average. No larger cell was tried, and no second code has repeated a film.", "lab_check": "Against seven measured couplings of Zn, Ga and O in crystalline oxides and hydroxides, r²SCAN's median miss was 20%, which misses our bar of 15%, LAK's 20% and HSE06's 18%. r²SCAN's were 20 to 26% too small at three Ga, 43% at the one Zn, and up to 17% too large at three O. With semicore potentials, which we tried afterwards, its median miss was 18%. We found none at In or H, or in a film.", "series": "Quadrupole couplings: oxygen vacancies in amorphous In–Ga–Zn oxide (In:Ga:Zn = 3:2:1)", "cell": {"name": "cell 8, site 129", "atoms_with_no_defect": "In36 Ga24 Zn12 O102", "side_Å": 13.08, "film's_density_g/cm³": 6.15}, "charge": "+2", "metals_about_the_vacant_site_in_the_perfect_film": "In2GaZn", "atoms_within_4_Å_of_the_defect_or_described_below,_by_their_numbers_in_this_cell,_xyz_in_Å": "the vacant site: 0.00 0.00 0.00; O 84: 1.66 0.98 -0.43; In 30: -1.87 0.02 1.61; Zn 60: 0.61 1.68 -1.80; In 13: 1.40 1.50 1.57; O 150: -1.88 1.87 0.64; O 90: -0.20 0.64 2.68; O 78: 0.60 -2.79 -0.22; O 124: -1.78 -2.01 1.33; O 110: -1.47 -1.76 -2.01; O 94: -0.93 1.09 -2.70; Ga 37: -0.11 -2.70 1.47; Ga 38: -2.22 -0.07 -2.16; In 26: 2.96 -0.49 -1.11; Ga 59: 0.26 -2.43 -2.06; O 129: 2.42 -0.28 2.14; O 122: 1.54 -1.19 -2.64; O 145: -3.26 0.10 -0.60; O 81: 0.56 3.41 1.20", "nuclei": [{"nucleus": "¹⁷O of atom 84", "is": "the most changed O within 4 Å", "neighbours_(and_how_many_O_each_metal_has)": "Zn at 1.86 Å (4 O), In at 2.07 Å (5 O), In at 2.09 Å (5 O)", "from_the_defect_Å": 1.98, "in_the_perfect_film": "Zn at 1.95 Å (5 O), In at 2.15 Å (5 O), In at 2.17 Å (5 O), In at 2.22 Å (6 O)", "moved_from_there_Å": 0.78, "in_the_perfect_film_in_r²SCAN": {"C_Q_MHz": 2.14, "η": 0.27}, "C_Q_MHz": {"r²SCAN": 4.98, "LAK": 4.41, "HSE06": 5.34}, "η": {"r²SCAN": 0.31, "LAK": 0.34, "HSE06": 0.32}}, {"nucleus": "¹¹⁵In of atom 30", "is": "the most changed metal within 4 Å", "neighbours": "O at 2.05, 2.08, 2.09, 2.13 and 2.61 Å; nearest metal Ga at 3.18 Å", "from_the_defect_Å": 2.47, "in_the_perfect_film": "O at 2.09, 2.09, 2.13, 2.21, 2.22 and 2.57 Å; nearest metal Ga at 3.17 Å", "moved_from_there_Å": 0.26, "in_the_perfect_film_in_r²SCAN": {"C_Q_MHz": -198, "η": 0.6}, "C_Q_MHz": {"r²SCAN": -252, "LAK": -248, "HSE06": -267}, "η": {"r²SCAN": 0.45, "LAK": 0.45, "HSE06": 0.45}}], "other_atoms_within_4_Å": {"columns": "the atom (and its neighbours), its distance from the defect in Å, C_Q in MHz in the perfect film in r²SCAN, the same here in r²SCAN, LAK and HSE06, and η here in r²SCAN", "rows": ["Zn 60 (4 O, was 5 O) 2.53 -33.1 -31.9 -32.0 -33.4 0.78", "In 13 (5 O, was 6 O) 2.58 192 200 198 208 0.47", "O 150 (InGa2) 2.73 4.78 4.16 3.79 4.42 0.62", "O 90 (In3) 2.77 4.53 5.31 4.97 5.56 0.43", "O 78 (InGa2) 2.86 4.88 4.67 4.33 4.91 0.90", "O 124 (In2Ga) 3.00 5.75 6.29 5.86 6.55 0.37", "O 110 (InGa2) 3.05 5.48 5.20 4.83 5.44 0.79", "O 94 (Ga2Zn) 3.06 5.29 5.53 5.16 5.70 0.52", "Ga 37 (4 O) 3.07 21.5 22.1 22.2 22.9 0.56", "Ga 38 (4 O) 3.10 14.8 14.1 14.1 14.6 0.84", "In 26 (5 O) 3.20 211 -154 -152 -162 0.43", "Ga 59 (5 O, was 4 O) 3.20 8.9 -18.5 -18.6 -19.3 0.84", "O 129 (InGaZn) 3.24 3.21 3.02 2.71 3.23 0.70", "O 122 (In2Ga) 3.28 5.05 4.29 4.06 4.45 0.37", "O 145 (InGa2Zn) 3.32 2.72 -2.56 -2.45 -2.67 0.99", "O 81 (In3Ga) 3.66 -1.80 -1.88 -1.68 -2.06 0.60"]}, "run_times": ["r²SCAN ground state, with core levels and field gradients, in VASP, 2 runs (173 to 174 atoms): 610 to 703 s each on 16 vCPUs (Intel Xeon).", "LAK ground state, with core levels and field gradients, in VASP (173 atoms): 941 s on 16 vCPUs (Intel Xeon).", "HSE06 ground state, with core levels and field gradients, in VASP (173 atoms): 4,492 s on 16 vCPUs (AMD EPYC)."]}